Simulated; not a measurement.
{"formula": "Ca4N2Se", "space_group": "Cmcm", "property": "dielectric response", "method": {"name": "r²SCAN perturbation theory, at 0 K", "program": "dft", "known_error": "In our tests against measurements, in r²SCAN, electronic permittivities of main-group and closed-shell compounds were typically 4% too high (65 crystals), and static ones from 20 to 40 were 16% off (20, mostly measured at room temperature)."}, "notes": ["In our tests on crystals that have gaps under 1.5 eV and no Pb or Bi, the electronic permittivity was up to 40% off.", "The indices and the reflectance, at normal incidence, hold well below the gap and above the vibrations, and the polarisability is by Clausius and Mossotti's relation. A single permittivity is a mean over directions, and the single index and the reflectance follow from the mean electronic permittivity. The principal indices are listed lowest first, and the birefringence is their spread.", "Tensors have x along a and y in the plane of a and b, and a Born tensor is that of the atom at its site's listed position, with a row for each direction of the field. An element's sites are numbered in the structure's order.", "The listed frequencies are harmonic, at Γ and transverse, with each degenerate set given once. Stability away from Γ wasn't calculated.", "The remaining notes are on the crystal's structure and ground state.", "The gap in r²SCAN is typically 20 to 30% too narrow, by our tests."], "caution": "Some of these results are doubtful; see the notes after them.", "values": {"static_permittivity": 23.0, "electronic_permittivity": 5.89, "ionic_permittivity": 17.1, "refractive_index": 2.43, "principal_refractive_indices": [2.412, 2.431, 2.44], "birefringence": 0.028, "reflectance_below_the_gap": 0.174, "electronic_polarisability_Å3_per_formula_unit": 20.4, "static_permittivity_tensor": [[36.9, 0, 0], [0, 17.3, 0], [0, 0, 14.6]], "electronic_permittivity_tensor": [[5.95, 0, 0], [0, 5.82, 0], [0, 0, 5.91]], "born_charges_e": [{"site": "Ca1", "mean": 2.34, "tensor": [[2.38, 0, 0], [0, 2.48, -0.09], [0, -0.13, 2.15]]}, {"site": "Ca2", "mean": 2.2, "tensor": [[2.1, 0, 0], [0, 2.27, 0], [0, 0, 2.24]]}, {"site": "Ca3", "mean": 2.06, "tensor": [[2.28, 0, 0], [0, 1.94, 0.14], [0, 0.04, 1.96]]}, {"site": "N", "mean": -3.23, "tensor": [[-3.41, 0, 0], [0, -3.18, -0.13], [0, -0.24, -3.1]]}, {"site": "Se", "mean": -2.19, "tensor": [[-2.21, 0, 0], [0, -2.26, 0], [0, 0, -2.11]]}], "infrared_active_frequencies_cm-1": [78, 84, 131, 131, 138, 157, 175, 181, 200, 217, 222, 251, 263, 284, 327, 336, 394, 517], "permittivity_that_each_adds": [0.66, 6.72, 0.03, 0.93, 1.28, 0.03, 0.0, 0.45, 0.33, 0.24, 0.01, 3.26, 0.0, 0.88, 0.04, 0.92, 1.27, 0.04], "other_optical_frequencies_cm-1": [79, 85, 88, 101, 110, 186, 187, 194, 195, 199, 205, 249, 254, 255, 257, 278, 295, 370, 382, 436, 457], "highest_polar_longitudinal_frequency_cm-1": 530}, "structure": {"cell": {"a": 3.726, "b": 12.219, "c": 12.126}, "sites": [["Ca", "4a", 0, 0, 0], ["Ca", "4c", 0, 0.4363, 0.25], ["Ca", "8f", 0, 0.2626, 0.6007], ["N", "8f", 0, 0.3629, 0.0684], ["Se", "4c", 0, 0.1111, 0.25]], "relaxed_in": "r²SCAN", "starting_structure": "a calculated one from the Alexandria database"}, "ground_state": {"method": "r²SCAN", "program": "dft", "energy_above_hull_meV_per_atom": 42, "magnetic_order": "none"}, "notes_on_the_results": {"notes": ["The k-mesh may be coarse for the vibrations. It wasn't refined further, since a small error in their forces would change the static permittivity by under 4%.", "The least direct gap is only 1.42 eV in r²SCAN, whose gaps are usually too narrow, so the electronic permittivity and the figures that grow with it may be too large. In our tests r²SCAN's ε∞ was 7% above measurement in GaAs, but 29% in Cu₂O, whose band edge has d states.", "Of the 17.1 that the ions add to the mean permittivity, 6.72 comes from the vibration at 84 cm⁻¹ (kinetic energy 87% Ca and 12% N) and 3.26 from that at 251 cm⁻¹ (66% N and 34% Ca). The lowest vibration that adds 0.1 or more is at 78 cm⁻¹ (74% Ca and 17% Se), and adds 0.66. The polar vibrations' mean frequency, weighted by what each adds and taken over inverse squares, is 115 cm⁻¹.", "The lowest optical vibration's kinetic energy is 74% Ca and 17% Se, and the highest one's 86% N and 14% Ca.", "The structure's symmetry forbids piezoelectricity."]}, "run_times": {"this_property": ["r²SCAN DFPT Γ-point phonons, permittivity and Born charges with their ground state (14 atoms, 80 k-points, further k-points of its own for the field's response): 57 s on 16 vCPUs (AMD EPYC)."]}}